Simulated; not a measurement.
{"formula": "SmMn6Sn6", "space_group": "P6/mmm", "property": "Bader charges", "method": {"name": "r²SCAN, with Bader's analysis of the density", "program": "our DFT code", "known_error": "In our tests on ten compounds of lanthanides with 4f in the core, our DFT code's charge on the lanthanide was 0.03 to 0.08 e higher than VASP's, and no other element's differed by more."}, "notes": ["Sites are numbered by element in the order of the structure's list, and are given only where an element's atoms differ by 0.05 e or more.", "A Bader charge is not an oxidation state: in a salt it's usually smaller, and in an alloy it also counts how the atoms share the space.", "Our own script averages the atoms' charges, and gives any maximum of the density on a bond between two like atoms of a non-metal or metalloid to those atoms.", "Electrons between the atoms, as in an electride, count as an atom's unless the density has a maximum there.", "The values leave out spin–orbit coupling.", "The remaining notes are on the crystal's structure and ground state.", "Sm is calculated as trivalent, with its 4f electrons held in the core, so their moment and levels are left out. Its PAW file is pslibrary's, regenerated with an added f projector that was set by agreement with VASP.", "The ground state's values with spin–orbit coupling are our DFT code's without it, plus the changes that VASP finds in r²SCAN, since our DFT code can't add it with our PAW files that hold 4f electrons in the core.", "r²SCAN can give a metal moments that are too large, or that the real one lacks, and can choose the wrong order.", "r²SCAN's large moments on Mn made several metals' volumes over 5% too large in our tests."], "caution": "The crystal's structure or ground state is in some doubt; see the notes after the results.", "structure": {"cell": {"a": 5.715, "c": 9.17}, "sites": [["Sm", "1a", 0, 0, 0], ["Mn", "6i", 0.5, 0, 0.2472], ["Sn", "2c", "1/3", "2/3", 0], ["Sn", "2d", "1/3", "2/3", 0.5], ["Sn", "2e", 0, 0, 0.3374]], "relaxed_in": "r²SCAN", "starting_structure": "a calculated one from the Materials Project"}, "values": {"mean_charges_e": {"Sm": 1.39, "Mn": 0.32, "Sn": -0.55}, "charges_of_unlike_sites_e": {"Sn1": -0.81, "Sn2": -0.32, "Sn3": -0.52}, "mean_basin_volumes_Å3": {"Sm": 19.5, "Mn": 14.6, "Sn": 25.4}}, "ground_state": {"method": "r²SCAN", "program": "our DFT code", "energy_above_hull_meV_per_atom": 7, "magnetic_order_without_4f_moments": "ferromagnetic", "kind_of_order_is_decided_in_this_method": false}, "notes_on_the_results": {"notes": ["The remaining notes are on the crystal's structure and ground state.", "The magnetic order is undecided, since the lowest states are too close to rank with confidence."]}, "run_times": {"this_property": ["Our DFT code, r²SCAN single point with Bader charges (13 atoms, 600 k-points, spin-polarised): 46 s on 16 vCPUs (AMD EPYC)."]}}